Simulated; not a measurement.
{"property": "core-level binding energies and their shifts (XPS)", "molecule": "SiH3(NSi2H6)", "molecule_name": "trisilylamine", "structure_from": "One conformer of a single free molecule, which r²SCAN+rVV10 in our DFT code relaxed from the learned potential OrbMol's. Some such vapours are largely dimers, and some of these compounds may never have been made.", "series": ["Core levels of the monoaminosilanes, as free molecules, changing the amino group"], "definition": "A binding energy is the energy that takes one electron out of that atom's core shell, with the other electrons relaxed and the nuclei held, as in the main line of an X-ray photoelectron spectrum (XPS). It counts from the vacuum level. A shift is this line less the other, so that a positive one is a higher binding energy. Its initial-state part is the change in the depth of the shell's Kohn–Sham level without a hole, and its final-state part is the rest, which is negative where the hole is better screened. Satellites, multiplets and vibrations are left out.", "method": "Plane-wave PAW DFT in VASP 6.6.1, in r²SCAN, HSE06, RPBE and PBEsol, all on that one structure, with a cutoff of 450 eV, real-space projectors, Gaussian smearing of 0.05 eV and a cube 16 Å wide, with the Coulomb kernel cut off. The PAW files are Si_GW, H and N_GW. Each energy is the difference of two self-consistent total energies, with and without the hole (ΔSCF). The hole is spherical and has no spin, and the rest of the core is frozen. The runs have no spin. The electron leaves the molecule. With a hole the bands' fillings are held, with few or no empty bands, so VASP's warnings of too few bands and of their order are expected. The energy is minimised until a step gains under 3 meV, or for at most 40 steps (twice, if those still gain over 30), in PBEsol from the ground state's orbitals, and then in each other functional from the last one's. That aims at the state which grows out of the ground state, though where the hole pulls an empty level down, electrons can drift into it. Charges are Bader's, from critic2, and count the hole's own. They're only a rough guide to a shift, since a hole makes its atom's basin swell, and the border between two atoms of one element moves easily.", "scale": "The calculation gives only differences, so each functional is made to match one measured line of each element, which no shift depends on: Si 2p3/2 at 107.1 eV in SiH4 gas (our estimate from the 107.3 eV that Ozaki et al., 2016 give for Si 2p, which we take for the doublet's centre); N 1s at 405.52 eV in NH3 gas (as given by Jana and Herbert, 2023).", "known_errors": "Our lab check was on free molecules. r²SCAN missed 90 measured shifts between two gases or two atoms of one by 0.14 eV on average, or 7% of their mean size (HSE06 by 0.16 eV, RPBE by 0.21 eV and PBEsol by 0.17 eV), and by 0.8 at most, and had the right sign in 86 of the 86 of 0.2 eV or more. That met our own marks. On the molecules by which we chose the PAW files, r²SCAN's shifts differed on average from those of all-electron PySCF, whose whole core relaxes, by 0.18 eV for Si (7%; 6 molecules; 0.11 eV in the final-state part alone) and 0.04 eV for N (1%; 8 molecules; 0.02 eV in the final-state part alone). A line also depends on its structure: bonds 0.02 Å shorter moved one molecule's Hf 4f by 0.22 eV.", "second_code": "PySCF repeated the shifts on the same structures, also with a spherical hole that has no spin, but always in the line's own shell, and with the whole core relaxed. Its r²SCAN has all electrons, scalar relativity (X2C), and Dyall's triple-zeta basis, with its core functions on the hole's atom. That missed 84 of our check's measured shifts by 0.14 eV on average, or 7%, where VASP's r²SCAN missed them by 0.13. Its CCSD(T) correlates the valence of a Hartree–Fock state, in which our own script holds the hole as a fixed potential. It has no relativity, and def2-TZVP, which is uncontracted on the hole's atom. That missed 59 of our check's measured shifts by 0.07 eV on average, or 3%, where VASP's r²SCAN missed them by 0.10.", "lines": [{"line": "Si 2p3/2", "atom": "Si1", "which_is": "Si bonded to 3 H and N", "atoms_like_it_with_itself": 3, "bond_lengths_ang": {"H": [1.48, 1.48, 1.48], "N": [1.73]}, "binding_energy_eV": {"r²SCAN": 107.16, "HSE06": 107.15, "RPBE": 107.08, "PBEsol": 107.11}, "shifts": [{"from": "free SiH4's Si bonded to 4 H", "eV": {"r²SCAN": 0.06, "HSE06": 0.05, "RPBE": -0.02, "PBEsol": 0.01}, "initial-state_part_in_r²SCAN_eV": 0.44, "final-state_part_in_r²SCAN_eV": -0.38}], "that_shift_in_PySCF": {"eV": {"r²SCAN": -0.02, "CCSD(T)": 0.05}}, "in_r²SCAN": {"bader_charge_without_and_with_the_hole_e": [2.74, 2.08]}}, {"line": "N 1s", "atom": "N2", "which_is": "N bonded to 3 Si", "atoms_like_it_with_itself": 1, "bond_lengths_ang": {"Si": [1.73, 1.73, 1.73]}, "binding_energy_eV": {"r²SCAN": 403.87, "HSE06": 403.87, "RPBE": 403.8, "PBEsol": 404.01}, "shifts": [{"from": "free NH3's N bonded to 3 H", "eV": {"r²SCAN": -1.65, "HSE06": -1.65, "RPBE": -1.72, "PBEsol": -1.51}, "initial-state_part_in_r²SCAN_eV": 0.22, "final-state_part_in_r²SCAN_eV": -1.87}], "that_shift_in_PySCF": {"eV": {"r²SCAN": -1.68, "CCSD(T)": -1.69}}, "in_r²SCAN": {"bader_charge_without_and_with_the_hole_e": [-2.32, -1.73]}}], "agreement_of_the_functionals": {"shifts_whose_sign_they_agree_on": 1, "shifts_whose_sign_they_disagree_on": 0, "other_shifts_within_0.1_eV_of_zero_in_one_or_more": 1, "their_mean_span": "0.14 eV, or 17% of the shifts' mean size"}, "structure": {"about": "In Å. The atoms with lines are numbered.", "atoms": ["Si1 0.00 0.00 0.00", "N2 0.56 1.61 0.33", "H 1.15 -0.92 0.20", "H -0.49 -0.12 -1.39", "H -1.10 -0.39 0.91", "Si -0.52 2.95 0.20", "Si 2.21 1.87 0.80", "H -1.85 2.41 -0.21", "H -0.67 3.66 1.49", "H -0.06 3.93 -0.81", "H 3.15 1.41 -0.26", "H 2.38 3.33 1.01", "H 2.54 1.15 2.05"]}, "run_times": ["a molecule's ground state and core hole in PySCF, in r²SCAN, 2 runs (13 atoms): 98 to 107 s each on 16 vCPUs (AMD EPYC).", "a molecule's ground state and core hole in PySCF, in CCSD(T), 2 runs (13 atoms): 371 to 400 s each on 16 vCPUs (Intel Xeon)."]}